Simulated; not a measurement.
{"formula": "AgAu2", "space_group": "P-3m1", "property": "orbital make-up of the electronic states", "method": {"name": "r²SCAN, with Löwdin's projections of the states", "program": "our DFT code", "known_error": "In our tests on 61 crystals, our DFT code and VASP agreed within 0.05 eV on a centre and 1 point on a share nine times in ten, but another choice of orbitals often changes a share by 10 to 60% of itself, and typically moves a centre by 0.1 eV, or by 0.3 for an early metal's d and 0.7 for a metal's p."}, "notes": ["Our DFT code projects the states on free atoms' orbitals, made orthogonal by Löwdin's method, and our own script averages over energy, so counts and shares are approximate.", "A shell's centre is the mean energy of the middle 80% of its filled states, over all its element's atoms, and its marks are the means around their 10% and 90% points. Its count includes its share of the bonds, so a formally empty shell has one too.", "Energies are from the Fermi level, and states are counted down to −12 eV. A shell may have gaps between its marks, so its centre is a mean and needn't be a level. Weight in a distant band can pull a mark far out, and the centre too.", "Densities of states are of both spins, and are converged to about 5%, except beside narrow peaks and in dips. Those at the Fermi level are averaged over about 0.1 eV, so beside a steep edge they take in its tail.", "These states are calculated without spin–orbit coupling, which would split Au 5d."], "caution": "Some of these results are doubtful; see the notes after them.", "structure": {"cell": {"a": 4.642, "c": 2.824}, "sites": [["Ag", "1a", 0, 0, 0], ["Au", "2d", "1/3", "2/3", 0.3545]], "relaxed_in": "r²SCAN", "starting_structure": "a calculated one from the Alexandria database"}, "values": {"filled_shells": {"Ag 4d": {"electrons_per_atom": 9.9, "centre_eV": -4.55, "lower_mark_eV": -6.1, "upper_mark_eV": -3.0}, "Au 5d": {"electrons_per_atom": 9.8, "centre_eV": -4.25, "lower_mark_eV": -6.1, "upper_mark_eV": -2.5}}, "states_at_the_fermi_level_per_eV_per_atom": 0.27, "mean_states_per_eV_per_atom_in_ranges_from_the_fermi_level": {"−1.5 to 0 eV": 0.25, "−0.3 to 0 eV": 0.28, "0 to 0.3 eV": 0.26, "0 to 1.5 eV": 0.26}, "shares_at_the_fermi_level_percent": {"Au 5d": 18, "Ag 4d": 6, "the rest": 76}, "states_at_the_fermi_level_per_eV_per_atom_of_its_element": {"Ag 4d": 0.045, "Au 5d": 0.072}}, "ground_state": {"method": "r²SCAN", "program": "our DFT code", "energy_above_hull_meV_per_atom": 32, "magnetic_order": "none"}, "notes_on_the_results": {"notes": ["Within 1.5 eV of the Fermi level the density of states, per eV and atom and averaged over about 0.1 eV, is highest (0.29) at −0.25 eV. Within 1.5 eV of the Fermi level it is lowest (0.23) at +0.55 eV.", "The rest of the states lies in shells that aren't named, such as most elements' outer s, or in no orbital, as between the atoms. At the Fermi level it is so large that the named shells are a poor description. Most metals' empty p shells aren't projected on, so their neighbours' counts and shares take in part of that weight.", "The remaining notes are on the crystal's structure and ground state.", "Another structure of this formula, one from Alexandria in space group Immm, lies 28 meV per atom below the crystal."]}, "run_times": {"this_property": ["Our DFT code, r²SCAN single point with density of states (3 atoms, 1,053 k-points, 5,888-point k-mesh for the density of states): 35 s on 4 vCPUs (Intel Xeon)."]}}